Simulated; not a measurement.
{"subject": "A step of wet etching: the Ge–Ge bond of Ge(GeH₃)(OH)₂–GeH₃, attacked in water by F⁻, with no further water molecules", "context": "The cluster is a free molecule that stands for one site of germanium, with no lattice to hold it. The etchant is met in ammonium fluoride and buffered HF. Clusters and etchants are crossed systematically, so this needn't be a workable etch, and one step's rate isn't a film's etch rate.", "cluster_smiles": "[OH][Ge:1]([OH])([GeH3])[GeH3:2]", "etchant_smiles": "[F-:3]", "numbered_atoms": "1 is the centre, 2 leaves it, and 3 or an atom like it attacks. Protons on N, O, S and halogens are free to move, so the names are of the starting forms.", "total_charge": -1, "method": {"search": "A learned potential (OrbMol-v2), with a correction for the solvent that we fitted to DFT, searched at random for the complexes, intermediates and saddles, with protons passing directly or by way of the other molecules. It kept only paths on which the named etchant breaks the named bond, though a water may bind the centre too, and which leave the cluster's other bonds whole. So an attack by another of the molecules, on another bond or on a capping group may be faster. Most of that search ran on a quicker network that we taught to copy the potential, which then refined the lowest. All structures are closed shells, so no path by way of radicals, or of the solid's own electrons and holes, was searched.", "structures_and_vibrations": "B3LYP-D4 in PySCF, in a C-PCM continuum of water with SMD's radii (but at least 2 Å for metals), then converged the lowest candidates, followed each saddle downhill to both its ends by relaxations in short steps, and gave the vibrations, by differences of its forces. Its basis is def2-SVP on H to F, and def2-TZVP on heavier atoms without the main groups' f functions, with diffuse functions on N, chalcogens and halogens. Every structure, vibration and energy here is from DFT or beyond. ", "energies": "Final energies are single points by PySCF, in the def2-TZVPD basis with density fitting, in SMD's continuum of water at 25 °C, with SMD18's radii for Br and I and at least 2 Å for each metal. Elements past Kr have def2's scalar-relativistic core potentials, and there is no other relativity, no spin–orbit coupling and no counterpoise correction. The second continuum is C-PCM, with 1.2 times the van der Waals radii (1.32 Å for H, and at least 2.4 Å for metals) and no surface tensions. The values in a vacuum are on the same structures. There most ions with two or more negative charges don't bind their last electrons, which only the basis holds in. CCSD(T) is a composite estimate of its basis limit in a vacuum, with ωB97M-V's solvation energy added: Hartree–Fock in quadruple zeta, MP2's correlation extrapolated from triple and quadruple zeta (both by PySCF), and Psi4's DLPNO-CCSD(T) less its local MP2 in triple zeta, with its normal cut-offs, but for a tight one on pairs and looser ones on triples. The bases are jun-cc-pV(n+d)Z for H, B to F and Al to Cl, cc-pwCVnZ for the d block, and aug-cc-pwCVnZ less its highest diffuse shell for the heavier p block, with core potentials from Cu on. The d block's outer cores and the heavier p block's d shells are correlated, and other cores are frozen. On 14 small reactions of ours, the local approximation was 0.014 eV (0.6% of their mean size) from canonical CCSD(T) on average, and at most 0.04 eV (3%), and bound every complex a little too weakly.", "charges_and_bond_orders": "Charges, Wiberg's bond orders (both in intrinsic atomic orbitals) and frontier levels are ωB97M-V's in SMD. Atoms are numbered by their lines in that point's own structure, and angles are in degrees.", "free_energies": "A free energy adds to each method's energy the zero-point and thermal terms of a rigid rotor and harmonic oscillator, with Grimme's free-rotor entropy for soft modes, at 1 mol/L. Each state is the lowest arrangement that was found for it, with no symmetry number or entropy of conformers, so values are for one bond. Changes of conformer and of hydrogen bonds, the moves of protons away from an intermediate's centre or within the reactants' and products' complexes, and a metal's uptake of water are all taken to be fast.", "barriers_and_rates": "The barrier is the largest rise in free energy along the path, from the separate reactants, their complex, or any intermediate that is reached before that rise's top. B3LYP-D4, with estimated thermal terms, judges which minima off the path are so reached. But where such a minimum seemed deep enough to raise the barrier, and its way in lay within about 30 kJ/mol of that top, ωB97M-V at 25 °C settles it for all methods. Every method's barrier is along the path that is lowest by ωB97M-V, which needn't be its own lowest. Rates are Eyring's, with no tunnelling or recrossing. The continuum is that of pure water at 25 °C at every temperature, which is a rough stand-in for a hot or concentrated bath, and its own entropy is counted in the energy. Bringing molecules together costs a gas's entropy here, so a barrier from the separate reactants probably grows too fast with temperature, by roughly 15 kJ/mol in 100 K, and these rates give no reliable activation energy."}, "known_errors": "These calculations missed their check against measurements, in every method. On 31 measured rates of molecules in water, ωB97M-V's barriers are 13 kJ/mol (17%) off on average, which is over a hundredfold in rate. It orders 49 of 53 clearly different pairs of molecules' rates rightly, but its differences are about as far off as the measured ones are large. Against 19 etch rates of Si, Ge and their compounds, each taken as one site's barrier, it's 27 kJ/mol (30%) off, and orders only 16 of 21 clear pairs rightly, so it doesn't predict selectivities. Its 22 activation energies are 30 kJ/mol (51%) too low on average. No molecule tested an oxidation, fluoride's attack on Si, or any bond of Si or Ge but Si–O, and nothing tested HfO₂, ZrO₂, a low-k film or any III–V compound but AlN. For bonds of Ge, ωB97M-V rightly makes SiGe slower than Si in TMAH, but with a barrier 40 kJ/mol (46%) too high. That of Ge in H₂O₂ is 57 (83%) too high, which wrongly makes it slower than Si there, though it really etches far faster. The continuum alone hydrates a small ion too weakly, so with few waters the separate reactants lie too high, by tens of kJ/mol where there are none, and the levels above them are too low. The barrier can still be much higher, with so little water to carry a proton or hydrate the group that leaves. In our own tests, three new searches in place of the one, with an earlier and less thorough way of following them up, moved 102 barriers by 4 kJ/mol (6%) on average, 13 of them by over 10, and by at most 26. Converging and vibrating the structures again in a triple-zeta basis on every atom moved 21 smaller cases' barriers by 1.2 kJ/mol (1.4%) on average, and by at most 4. The forces leave out the grid's response. Adding it, on a finer grid, moved 34 structures' free energies by 0.3 kJ/mol on average (0.4% of a typical barrier), and by at most 3.", "separate_reactants": {"about": "The zero of every level is the cluster alone at 1 mol/L, and the etchant together with its waters at 1 mol/L, each in the continuum.", "cluster": {"centre": "Ge2", "centre's_charge": 0.92, "centre's_neighbours": [{"atoms": "Ge2–Ge5", "group": "GeH₃, which leaves", "length_ang": 2.448, "bond_order": 0.93, "charge": 0.25}, {"atoms": "Ge2–O1", "group": "OH", "length_ang": 1.833, "bond_order": 0.74, "charge": -0.89, "hydrogen_bonds_accepted": 0, "angle_from_the_leaving_atom": 109}, {"atoms": "Ge2–O3", "group": "OH", "length_ang": 1.833, "bond_order": 0.74, "charge": -0.89, "hydrogen_bonds_accepted": 0, "angle_from_the_leaving_atom": 109}, {"atoms": "Ge2–Ge4", "group": "GeH₃", "length_ang": 2.439, "bond_order": 0.95, "charge": 0.28, "angle_from_the_leaving_atom": 123}], "highest_filled_eV": -9.224, "lowest_empty_eV": 0.907}, "etchant_with_its_waters": {"molecules": "F⁻", "highest_filled_eV": -10.196}}, "mechanism": "associative: the centre takes a new group, and the bond breaks afterwards", "lowest_path_found": [{"point": "the reactants' complex", "molecules": "Ge₃H₈O₂ + F⁻", "free_energy_at_25_C_kJ_per_mol": {"ωB97M-V": -21.9, "PBE0-D3(BJ)": -26.0, "r²SCAN-D4": -32.7, "LC-ωPBE-D3(BJ)": -20.2, "ωB97M-V in C-PCM": -24.8}, "energy_without_thermal_terms_by_ωB97M-V_kJ_per_mol": -45.4, "centre": "Ge2", "centre's_charge": 0.93, "centre's_neighbours": [{"atoms": "Ge2–Ge5", "group": "GeH₃, which leaves", "length_ang": 2.449, "bond_order": 0.92, "charge": 0.23}, {"atoms": "Ge2–O1", "group": "OH", "length_ang": 1.843, "bond_order": 0.71, "charge": -0.9, "hydrogen_bonds_accepted": 0, "angle_from_the_leaving_atom": 108}, {"atoms": "Ge2–O3", "group": "OH", "length_ang": 1.799, "bond_order": 0.82, "charge": -0.95, "hydrogen_bonds_accepted": 0, "angle_from_the_leaving_atom": 111}, {"atoms": "Ge2–Ge4", "group": "GeH₃", "length_ang": 2.439, "bond_order": 0.95, "charge": 0.26, "angle_from_the_leaving_atom": 120}]}, {"point": "saddle 1", "what": "Between the two ends of its descents, Ge2–F6 forms.", "unstable_mode_per_cm": "61i", "that_mode_mostly_changes": ["Ge2–F6"], "free_energy_at_25_C_kJ_per_mol": {"ωB97M-V": -9.6, "PBE0-D3(BJ)": -7.5, "r²SCAN-D4": -18.0, "LC-ωPBE-D3(BJ)": -3.8, "ωB97M-V in C-PCM": -14.5}, "energy_without_thermal_terms_by_ωB97M-V_kJ_per_mol": -40.1, "centre": "Ge2", "centre's_charge": 0.95, "centre's_neighbours": [{"atoms": "Ge2–Ge5", "group": "GeH₃, which leaves", "length_ang": 2.443, "bond_order": 0.92, "charge": 0.23}, {"atoms": "Ge2–O1", "group": "OH", "length_ang": 1.843, "bond_order": 0.72, "charge": -0.9, "hydrogen_bonds_accepted": 0, "angle_from_the_leaving_atom": 109}, {"atoms": "Ge2–O3", "group": "OH", "length_ang": 1.826, "bond_order": 0.72, "charge": -0.94, "hydrogen_bonds_accepted": 0, "angle_from_the_leaving_atom": 110}, {"atoms": "Ge2–Ge4", "group": "GeH₃", "length_ang": 2.439, "bond_order": 0.93, "charge": 0.25, "angle_from_the_leaving_atom": 120}, {"atoms": "Ge2–F6", "group": "F", "length_ang": 2.709, "bond_order": 0.08, "charge": -0.84, "hydrogen_bonds_accepted": 1, "angle_from_the_leaving_atom": 80}]}, {"point": "intermediate 1", "what": "an adduct", "molecules": "Ge₃H₈O₂F⁻", "free_energy_at_25_C_kJ_per_mol": {"ωB97M-V": -25.4, "PBE0-D3(BJ)": -20.5, "r²SCAN-D4": -34.4, "LC-ωPBE-D3(BJ)": -15.4, "ωB97M-V in C-PCM": -32.2}, "energy_without_thermal_terms_by_ωB97M-V_kJ_per_mol": -54.7, "centre": "Ge2", "centre's_charge": 0.99, "centre's_neighbours": [{"atoms": "Ge2–Ge5", "group": "GeH₃, which leaves", "length_ang": 2.444, "bond_order": 0.91, "charge": 0.21}, {"atoms": "Ge2–O1", "group": "OH", "length_ang": 1.919, "bond_order": 0.58, "charge": -0.96, "hydrogen_bonds_accepted": 0, "angle_from_the_leaving_atom": 100}, {"atoms": "Ge2–O3", "group": "OH", "length_ang": 1.846, "bond_order": 0.69, "charge": -0.91, "hydrogen_bonds_accepted": 0, "angle_from_the_leaving_atom": 115}, {"atoms": "Ge2–Ge4", "group": "GeH₃", "length_ang": 2.439, "bond_order": 0.92, "charge": 0.23, "angle_from_the_leaving_atom": 125}, {"atoms": "Ge2–F6", "group": "F", "length_ang": 2.09, "bond_order": 0.3, "charge": -0.74, "hydrogen_bonds_accepted": 0, "angle_from_the_leaving_atom": 85}]}, {"point": "saddle 2", "what": "Between the two ends of its descents, Ge2–Ge5 breaks.", "unstable_mode_per_cm": "58i", "that_mode_mostly_changes": ["Ge2–Ge5"], "free_energy_at_25_C_kJ_per_mol": {"ωB97M-V": 20.8, "PBE0-D3(BJ)": 25.7, "r²SCAN-D4": 13.4, "LC-ωPBE-D3(BJ)": 44.6, "ωB97M-V in C-PCM": 12.6}, "energy_without_thermal_terms_by_ωB97M-V_kJ_per_mol": 0.4, "centre": "Ge2", "centre's_charge": 1.36, "centre's_neighbours": [{"atoms": "Ge2–Ge5", "group": "GeH₃, which leaves", "length_ang": 3.507, "bond_order": 0.12, "charge": -0.4}, {"atoms": "Ge2–O1", "group": "OH", "length_ang": 1.797, "bond_order": 0.77, "charge": -0.88, "hydrogen_bonds_accepted": 0, "angle_from_the_leaving_atom": 74}, {"atoms": "Ge2–O3", "group": "OH", "length_ang": 1.803, "bond_order": 0.75, "charge": -0.88, "hydrogen_bonds_accepted": 0, "angle_from_the_leaving_atom": 86}, {"atoms": "Ge2–Ge4", "group": "GeH₃", "length_ang": 2.437, "bond_order": 0.9, "charge": 0.28, "angle_from_the_leaving_atom": 78}, {"atoms": "Ge2–F6", "group": "F", "length_ang": 1.812, "bond_order": 0.56, "charge": -0.61, "hydrogen_bonds_accepted": 0, "angle_from_the_leaving_atom": 169}], "other_imaginary_modes_counted_as_real_per_cm": ["21i"]}, {"point": "intermediate 2", "what": "an intermediate with the bond broken and a new group on the centre", "molecules": "Ge₂H₅O₂F + GeH₃⁻", "free_energy_at_25_C_kJ_per_mol": {"ωB97M-V": 15.3, "PBE0-D3(BJ)": 19.2, "r²SCAN-D4": 6.2, "LC-ωPBE-D3(BJ)": 38.2, "ωB97M-V in C-PCM": 9.6}, "energy_without_thermal_terms_by_ωB97M-V_kJ_per_mol": -3.0, "centre": "Ge2", "centre's_charge": 1.39, "centre's_neighbours": [{"atoms": "Ge2–Ge5", "group": "GeH₃, which leaves", "length_ang": 4.154, "bond_order": 0, "charge": -0.41}, {"atoms": "Ge2–O1", "group": "OH", "length_ang": 1.78, "bond_order": 0.81, "charge": -0.89, "hydrogen_bonds_accepted": 0, "angle_from_the_leaving_atom": 52}, {"atoms": "Ge2–O3", "group": "OH", "length_ang": 1.795, "bond_order": 0.77, "charge": -0.88, "hydrogen_bonds_accepted": 0, "angle_from_the_leaving_atom": 145}, {"atoms": "Ge2–Ge4", "group": "GeH₃", "length_ang": 2.439, "bond_order": 0.9, "charge": 0.28, "angle_from_the_leaving_atom": 72}, {"atoms": "Ge2–F6", "group": "F", "length_ang": 1.807, "bond_order": 0.57, "charge": -0.61, "hydrogen_bonds_accepted": 0, "angle_from_the_leaving_atom": 104}]}, {"point": "saddle 3", "what": "Between the two ends of its descents, H7 moves from O1 to Ge5.", "unstable_mode_per_cm": "1371i", "that_mode_mostly_changes": ["O1–H7", "Ge5–H7"], "free_energy_at_25_C_kJ_per_mol": {"ωB97M-V": 46.4, "PBE0-D3(BJ)": 42.9, "r²SCAN-D4": 22.7, "LC-ωPBE-D3(BJ)": 59.1, "ωB97M-V in C-PCM": 41.5}, "energy_without_thermal_terms_by_ωB97M-V_kJ_per_mol": 36.9, "centre": "Ge2", "centre's_charge": 1.37, "centre's_neighbours": [{"atoms": "Ge2–Ge5", "group": "GeH₄, which leaves", "length_ang": 4.081, "bond_order": 0, "charge": -0.06}, {"atoms": "Ge2–O1", "group": "O", "length_ang": 1.738, "bond_order": 0.97, "charge": -1.01, "hydrogen_bonds_accepted": 1, "angle_from_the_leaving_atom": 45}, {"atoms": "Ge2–O3", "group": "OH", "length_ang": 1.813, "bond_order": 0.73, "charge": -0.89, "hydrogen_bonds_accepted": 0, "angle_from_the_leaving_atom": 136}, {"atoms": "Ge2–Ge4", "group": "GeH₃", "length_ang": 2.436, "bond_order": 0.9, "charge": 0.23, "angle_from_the_leaving_atom": 76}, {"atoms": "Ge2–F6", "group": "F", "length_ang": 1.822, "bond_order": 0.54, "charge": -0.62, "hydrogen_bonds_accepted": 0, "angle_from_the_leaving_atom": 118}], "other_changing_bonds": [{"atoms": "O1–H7", "length_ang": 1.32, "bond_order": 0.32}, {"atoms": "Ge5–H7", "length_ang": 1.783, "bond_order": 0.62}]}, {"point": "the products' complex", "molecules": "Ge₂H₄O₂F⁻ + GeH₄", "free_energy_at_25_C_kJ_per_mol": {"ωB97M-V": -13.0, "PBE0-D3(BJ)": -1.0, "r²SCAN-D4": -21.1, "LC-ωPBE-D3(BJ)": -3.7, "ωB97M-V in C-PCM": -1.1}, "energy_without_thermal_terms_by_ωB97M-V_kJ_per_mol": -28.6, "centre": "Ge2", "centre's_charge": 1.34, "centre's_neighbours": [{"atoms": "Ge2–Ge5", "group": "GeH₄, which leaves", "length_ang": 4.08, "bond_order": 0, "charge": 0.38}, {"atoms": "Ge2–O1", "group": "O", "length_ang": 1.707, "bond_order": 1.15, "charge": -1.17, "hydrogen_bonds_accepted": 0}, {"atoms": "Ge2–O3", "group": "OH", "length_ang": 1.829, "bond_order": 0.68, "charge": -0.91, "hydrogen_bonds_accepted": 0}, {"atoms": "Ge2–Ge4", "group": "GeH₃", "length_ang": 2.445, "bond_order": 0.88, "charge": 0.2}, {"atoms": "Ge2–F6", "group": "F", "length_ang": 1.839, "bond_order": 0.52, "charge": -0.64, "hydrogen_bonds_accepted": 0}]}], "barrier": {"at_25_C_kJ_per_mol": {"ωB97M-V": 71.8, "PBE0-D3(BJ)": 68.9, "r²SCAN-D4": 57.1, "LC-ωPBE-D3(BJ)": 79.4, "ωB97M-V in C-PCM": 73.6}, "range_over_the_methods_kJ_per_mol": 22.3, "that_range_as_percent_of_ωB97M-V's_barrier": 31, "by_ωB97M-V_it_runs": "from intermediate 1 to saddle 3", "its_parts_by_ωB97M-V_kJ_per_mol": {"energy_in_a_vacuum": 94.5, "the_continuum": -2.9, "zero_point_energy": -17.8, "thermal_enthalpy": -0.4, "minus_T_times_entropy": -1.5}, "the_same_rise_by_the_structures'_B3LYP-D4_kJ_per_mol": 72.3}, "rates": [{"celsius": 25, "barrier_by_ωB97M-V_kJ_per_mol": 71.8, "log10_of_the_rate_per_second_with_1_mol_per_L_of_etchant": {"ωB97M-V": 0.2, "PBE0-D3(BJ)": 0.7, "r²SCAN-D4": 2.8, "LC-ωPBE-D3(BJ)": -1.1, "ωB97M-V in C-PCM": -0.1}, "log10_of_the_dilute_rate_constant_from_the_separate_reactants_by_ωB97M-V_L_per_mol_s": 4.7}, {"celsius": 80, "barrier_by_ωB97M-V_kJ_per_mol": 71.9, "log10_of_the_rate_per_second_with_1_mol_per_L_of_etchant": {"ωB97M-V": 2.2, "PBE0-D3(BJ)": 2.6, "r²SCAN-D4": 4.4, "LC-ωPBE-D3(BJ)": 1.1, "ωB97M-V in C-PCM": 2.0}}], "net_reaction": {"about": "That bond's reaction with the neutral reagent, between separate molecules in the continuum with no explicit water, each at 1 mol/L but for water, which is pure. Against eight measured equilibria, ωB97M-V's net reactions are 28 kJ/mol (109%) too favourable for the four in which HF replaces a borate's OH, and 6 (47%) off on average for the rest. Against the NBS tables (Wagman et al., J. Phys. Chem. Ref. Data 11, Suppl. 2, 1982), ωB97M-V in SMD hydrates a lone HF 14 kJ/mol (43%) too weakly, and a water 4 kJ/mol (16%) too strongly, which by itself makes the side with HF too high.", "smiles": "F + [OH][Ge]([OH])([GeH3])[GeH3] >> [GeH4] + [OH][Ge]([OH])([F])[GeH3]", "free_energy_at_25_C_kJ_per_mol": {"ωB97M-V": -57.6, "PBE0-D3(BJ)": -43.6, "r²SCAN-D4": -58.6, "LC-ωPBE-D3(BJ)": -52.6, "CCSD(T)": -48.6, "ωB97M-V in C-PCM": -55.9}, "energy_without_thermal_terms_by_ωB97M-V_kJ_per_mol": -48.8}, "starts_in_the_search": 10635, "series": ["Ge–GeH₃, with OH or GeH₃ on the centre, in which what changes is the number of GeH₃ groups on the centre", "Ge(GeH₃)–GeH₃, with H or OH on the centre, in which what changes is the number of OH groups on the centre", "Ge(GeH₃)–GeH₃, with OH or F on the centre, in which what changes is the number of F groups on the centre", "M(OH)₂ with two M′H₃ groups, one of which leaves, in which what changes is the elements M and M′", "Ge(GeH₃)(OH)₂–GeH₃ with each etchant"], "structures_ang": {"the separate cluster": ["O -1.349 -1.132 1.211", "Ge -0.415 0.057 0.174", "O -1.645 1.314 -0.341", "Ge 1.050 1.229 1.732", "Ge 0.430 -1.097 -1.813", "H -1.805 -1.797 0.670", "H -2.152 1.022 -1.116", "H 0.211 1.858 2.860", "H 2.054 0.228 2.332", "H 1.812 2.332 0.977", "H 1.154 -0.086 -2.721", "H 1.410 -2.206 -1.389", "H -0.755 -1.722 -2.577"], "the reactants' complex": ["O -1.476 1.332 0.799", "Ge -0.278 0.016 0.321", "O 0.644 -0.403 1.808", "Ge -1.711 -1.882 -0.218", "Ge 1.208 0.952 -1.386", "F 2.642 1.004 2.132", "H -1.037 2.192 0.888", "H 1.483 0.197 1.937", "H -2.634 -1.522 -1.398", "H -0.841 -3.090 -0.615", "H -2.573 -2.261 1.002", "H 1.669 2.363 -0.969", "H 0.459 1.051 -2.730", "H 2.445 0.052 -1.572"], "saddle 1": ["O -1.866 1.428 0.140", "Ge -0.365 0.369 0.301", "O 0.150 0.758 2.009", "Ge -1.222 -1.908 0.142", "Ge 1.324 1.142 -1.286", "F 1.799 -0.994 1.195", "H -1.632 2.361 0.022", "H 0.930 0.141 2.052", "H -2.677 -1.926 -0.376", "H -0.350 -2.728 -0.828", "H -1.186 -2.578 1.531", "H 2.484 1.820 -0.529", "H 0.729 2.163 -2.282", "H 1.882 -0.048 -2.090"], "intermediate 1": ["O -0.317 0.489 -2.026", "Ge -0.398 -0.003 -0.172", "O -2.243 0.030 -0.192", "Ge 0.667 -2.177 -0.468", "Ge 0.668 1.955 0.830", "F -0.672 -0.624 1.805", "H -0.635 1.396 -2.155", "H -2.525 -0.223 0.702", "H -0.322 -3.307 -0.106", "H 1.160 -2.424 -1.913", "H 1.886 -2.308 0.472", "H -0.301 2.654 1.810", "H 1.110 3.001 -0.221", "H 1.922 1.542 1.633"], "saddle 2": ["O -0.962 1.446 1.614", "Ge 0.472 1.297 0.541", "O 0.044 2.196 -0.962", "Ge 1.874 -0.691 0.394", "Ge -1.810 -1.141 -0.531", "F 1.446 2.564 1.395", "H -1.570 0.735 1.318", "H 0.583 1.916 -1.719", "H 3.339 -0.269 0.598", "H 1.405 -1.640 1.504", "H 1.653 -1.293 -0.998", "H -1.574 -2.713 -0.347", "H -1.503 -1.143 -2.101", "H -3.398 -1.263 -0.705"], "intermediate 2": ["O -1.619 -1.210 -0.215", "Ge -0.272 -0.910 -1.339", "O -0.144 -2.520 -2.124", "Ge 1.755 0.199 -0.560", "Ge -1.204 1.113 2.167", "F -1.029 0.087 -2.642", "H -1.589 -0.542 0.535", "H 0.638 -2.587 -2.697", "H 2.795 0.082 -1.683", "H 2.201 -0.539 0.707", "H 1.385 1.658 -0.274", "H 0.190 1.066 2.952", "H -2.072 1.464 3.466", "H -1.035 2.638 1.708"], "saddle 3": ["O -1.713 -0.746 -0.330", "Ge -0.306 -0.841 -1.345", "O -0.193 -2.569 -1.881", "Ge 1.792 0.174 -0.632", "Ge -1.237 1.077 2.135", "F -0.754 -0.026 -2.913", "H -1.523 0.032 0.719", "H 0.617 -2.742 -2.387", "H 1.518 1.655 -0.331", "H 2.821 0.031 -1.766", "H 2.274 -0.554 0.631", "H 0.104 0.827 2.917", "H -2.272 1.061 3.318", "H -1.128 2.622 1.864"], "the products' complex": ["O -2.148 -0.311 -1.143", "Ge -1.649 0.148 0.425", "O -1.234 1.929 0.408", "Ge -0.029 -1.144 1.723", "Ge 1.613 0.243 -2.024", "F -3.143 0.202 1.496", "H 0.647 1.208 -2.731", "H -0.802 2.201 1.233", "H -0.764 -1.925 2.828", "H 0.697 -2.128 0.791", "H 0.993 -0.186 2.362", "H 1.613 0.529 -0.514", "H 3.036 0.444 -2.581", "H 1.171 -1.209 -2.272"]}, "run_times": ["search by a learned potential (OrbMol-v2) plus a model of solvation, 2 runs (13 to 14 atoms): 85 to 1,211 s each on 16 vCPUs (Intel Xeon).", "convergence of saddles, with the descents to their ends, by B3LYP-D4 in C-PCM water, in PySCF, 4 runs (14 atoms): 184 to 887 s each on 8 vCPUs (AMD EPYC, Intel Xeon).", "relaxation of the lowest candidates by B3LYP-D4 in C-PCM water, in PySCF, 4 runs (14 atoms): 171 to 482 s each on 8 vCPUs (AMD EPYC, Intel Xeon).", "vibrations by B3LYP-D4 in C-PCM water, in PySCF, 8 runs (13 to 14 atoms): 131 to 228 s each on 16 vCPUs (AMD EPYC, Intel Xeon).", "relaxation of the lowest candidates by B3LYP-D4 in C-PCM water, in PySCF, 5 runs (1 to 13 atoms): 10 to 264 s each on 4 vCPUs (AMD EPYC).", "search by a learned potential (OrbMol-v2) plus a model of solvation, 3 runs (2 to 10 atoms): 11 to 206 s each on 4 vCPUs (AMD EPYC).", "vibrations by B3LYP-D4 in C-PCM water, in PySCF, 3 runs (2 to 10 atoms): 7 to 180 s each on 4 vCPUs (AMD EPYC).", "def2-TZVPD single points in PySCF, in four functionals in SMD water, and in ωB97M-V also in C-PCM and a vacuum, 12 runs (1 to 14 atoms): 8 to 288 s each on 4 vCPUs (AMD EPYC)."]}